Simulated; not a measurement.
{"formula": "CrVO4", "space_group": "C2/m", "property": "electronic permittivity and Born charges", "method": {"name": "HSE06 perturbation theory, with the ions held, on the structure from r²SCAN+U (U = 1 eV on Cr and 1 eV on V), in its magnetic order", "program": "dft", "known_error": "In our tests of HSE06 on 15 magnetic insulators, beside four in which it gave no value or didn't finish, the electronic permittivity was typically 6% from the measured one, and no crystal's mean error was much over 10%, except in two compounds of Eu, whose values were 20 and 51% too high."}, "notes": ["The indices and the reflectance, at normal incidence, hold well below the gap and above the vibrations, and the polarisability is by Clausius and Mossotti's relation. A single permittivity is a mean over directions, and the single index and the reflectance follow from the mean electronic permittivity. The principal indices are listed lowest first, and the birefringence is their spread.", "Tensors have x along a and y in the plane of a and b, and a Born tensor is that of the atom at its site's listed position, with a row for each direction of the field. An element's sites are numbered in the structure's order.", "The structure's stability wasn't tested in HSE06.", "The remaining notes are on the crystal's structure and ground state.", "A real form can lie above another if it is made at high pressure or temperature. DFT can also misrank two forms, as r²SCAN puts rutile above anatase, and hcp Co above bcc.", "In our tests on oxides, the gap in r²SCAN with a U missed measured ones by 0.5 eV on average, and was about as often too wide as too narrow.", "r²SCAN+U can choose the wrong magnetic order, or give one to a crystal that really has none."], "values": {"electronic_permittivity": 4.7, "refractive_index": 2.17, "principal_refractive_indices": [2.16, 2.172, 2.174], "birefringence": 0.014, "reflectance_below_the_gap": 0.136, "electronic_polarisability_Å3_per_formula_unit": 9.31, "electronic_permittivity_tensor": [[4.7, 0, 0.03], [0, 4.72, 0], [0.03, 0, 4.7]], "born_charges_e": [{"site": "Cr1", "mean": 4.04, "tensor": [[3.21, 0, 0.08], [0, 4.58, 0], [0.45, 0, 4.34]]}, {"site": "Cr2", "mean": 4.12, "tensor": [[4.53, 0, 0.44], [0, 4.01, 0], [0.18, 0, 3.83]]}, {"site": "V1", "mean": 4.42, "tensor": [[5.24, 0, -0.55], [0, 3.8, 0], [-0.31, 0, 4.21]]}, {"site": "V2", "mean": 4.32, "tensor": [[3.69, 0, 0.07], [0, 4.49, 0], [-0.05, 0, 4.77]]}, {"site": "O1", "mean": -2.55, "tensor": [[-3.02, 0, 0.7], [0, -2.15, 0], [0.79, 0, -2.48]]}, {"site": "O2", "mean": -2.07, "tensor": [[-0.97, 0, -0.19], [0, -0.84, 0], [-0.11, 0, -4.41]]}, {"site": "O3", "mean": -2.43, "tensor": [[-2.12, 1.2, 0.99], [1.08, -1.96, -0.54], [0.59, -0.48, -3.2]]}, {"site": "O4", "mean": -1.88, "tensor": [[-1.54, -1.35, -0.39], [-1.37, -3.14, -0.72], [-0.48, -0.8, -0.96]]}, {"site": "O5", "mean": -1.83, "tensor": [[-2.68, -1.47, -0.88], [-1.41, -1.84, -0.65], [-0.59, -0.42, -0.97]]}]}, "structure": {"cell": {"a": 9.802, "b": 8.846, "c": 6.821, "beta": 107.36}, "sites": [["Cr", "4g", 0, 0.1796, 0], ["Cr", "4i", 0.2024, 0, 0.3575], ["V", "4h", 0, 0.2514, 0.5], ["V", "4i", 0.2743, 0, 0.8986], ["O", "4i", 0.1395, 0, 0.0408], ["O", "4i", 0.2069, 0, 0.6401], ["O", "8j", 0.0456, 0.153, 0.2996], ["O", "8j", 0.1347, 0.3402, 0.0274], ["O", "8j", 0.1447, 0.3535, 0.6107]], "relaxed_in": "r²SCAN+U (U = 1 eV on Cr and 1 eV on V)", "starting_structure": "a measured one from the Crystallography Open Database"}, "ground_state": {"method": "r²SCAN+U", "program": "dft", "energy_above_hull_meV_per_atom": 12, "magnetic_order": "antiferromagnetic"}, "notes_on_the_results": {"notes": ["The remaining notes are on the crystal's structure and ground state.", "The crystal lies 12 meV per atom above another structure of this formula, a measured one (COD 1537316) in space group Cmcm."]}, "run_times": {"this_property": ["HSE06 single point (48 atoms, 9 k-points, spin-polarised): 99 s on 16 vCPUs (AMD EPYC).", "HSE06 DFPT permittivity and Born charges with their ground state (48 atoms, 9 k-points, spin-polarised): 43 min on 32 vCPUs (AMD EPYC).", "Together these used 23 vCPU-hours."]}}